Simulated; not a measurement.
{"formula": "B6O", "space_group": "Cmcm", "property": "refractive index and optical absorption", "method": {"name": "r²SCAN by independent particles, moved to HSE06's gap, without excitons, local fields, phonons or spin–orbit coupling", "program": "dft", "known_error": "In our tests on 54 crystals with direct gaps over 1.2 eV, it missed the refractive index measured below the gap by 3% on average, while Abbe numbers were about a quarter too high, and absorption near the edge was often only half the measured."}, "notes": ["The onsets share the error of HSE06's gap. In our tests on 150 semiconductors to which it gave 1 to 4 eV, HSE06 missed the measured gap by 0.3 eV on average, and was up to about 1 eV too narrow in ionic ones.", "Coordinates of k are in the reciprocal axes of the conventional cell.", "The remaining notes are on the crystal's structure and ground state.", "The gap in r²SCAN is typically 20 to 30% too narrow, by our tests."], "values": {"refractive_index_at_long_wavelengths": 2.37, "electronic_permittivity": 5.62, "refractive_index_at_589_nm": 2.43, "refractive_index_at_589_nm_by_polarisation": {"along a": 2.39, "along b": 2.49, "along c": 2.41}, "birefringence_at_long_wavelengths": 0.087, "birefringence_at_589_nm": 0.103, "abbe_number": 32, "onset_of_direct_absorption_at_1_per_μm_eV": 4.69, "onset_above_band_gap_eV": 1.92, "onset_of_direct_absorption_at_10_per_μm_eV": 5.44, "direct_absorption_at_589_nm_per_μm": 0, "efficiency_of_an_ideal_solar_cell_0.5_μm_thick_by_direct_absorption_percent": 0.3}, "structure": {"cell": {"a": 5.372, "b": 8.749, "c": 8.704}, "sites": [["B", "8f", 0, 0.0494, 0.0834], ["B", "8f", 0, 0.2559, 0.0876], ["B", "8g", 0.1653, 0.3242, 0.25], ["B", "8g", 0.1658, 0.9875, 0.25], ["B", "16h", 0.2373, 0.3454, 0.6492], ["O", "8f", 0, 0.3403, 0.561]], "relaxed_in": "r²SCAN", "starting_structure": "a calculated one from the Open Quantum Materials Database"}, "ground_state": {"method": "r²SCAN", "program": "dft", "energy_above_hull_meV_per_atom": 0, "magnetic_order": "none"}, "notes_on_the_results": {"notes": ["Every transition is moved up by 0.69 eV, which makes the least direct gap 2.97 eV, as in HSE06. The band gap in HSE06 is 2.77 eV, and without phonons nothing is absorbed between the two.", "The transition across r²SCAN's least direct gap, at a point near k = (0, 1, 0.08), is forbidden or nearly so: its Kane energy 2|p|²/m is under 0.01 eV. The first transition at that point whose mean Kane energy is 1 eV or more lies 2.12 eV higher.", "Direct absorption that is under 1 per μm, but can still matter in a thick piece, begins at the least direct gap of 2.97 eV.", "Some polarisation reaches 1 per μm at 4.55 eV, and at 4.95 eV all of them do, a spread of 0.40 eV. By axis, it is first reached at 4.95 eV along a, 4.61 eV along b and 4.55 eV along c.", "Up to 10 eV, the mean ε₂, smoothed by 0.1 eV, has a peak of 10 at 7.7 eV.", "Sunlight (AM1.5G) offers 3.4 mA/cm² above the band gap of 2.77 eV, of which a film 500 nm thick on a mirror, with no reflection at its front, absorbs 0.1 by direct transitions. With only the radiative loss of a perfect absorber with that gap, a film's efficiency would be 0.3%."]}, "run_times": {"this_property": ["HSE06 single point with band energies (28 atoms, 63 k-points, bands at 6 k-points): 19 s on 16 vCPUs (AMD EPYC).", "r²SCAN single point with independent-particle optics, 2 runs (28 atoms, 96 k-points): 12 s (1 k-point for the optics, 35 empty bands) and 3.6 min (58 empty bands, k·p interpolation between the k-points) on 4 vCPUs (AMD EPYC).", "Together these used 20 vCPU-minutes."]}}